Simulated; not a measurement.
{"formula": "LiCuO", "space_group": "I4/mmm", "property": "point defect", "of": {"defect": "Cu on Li's site"}, "method": {"name": "r²SCAN supercell at one k-point, searched from several starting structures in PBEsol, corrected for its size, and set against HSE06's band edges", "program": "VASP 6.6.1, with our DFT code for the band edges and the permittivity, and pydefect 0.10.1 for the correction", "known_error": "This sort of defect wasn't checked systematically, but donors' levels deeper than 0.1 eV were 0.4 eV from measured ones on average, and anion vacancies' 0.6 eV, and localised holes were up to 0.8 eV too deep; formation energies were 0.5 eV off for Schottky and Frenkel pairs, nearly all in halides, and a like calculation of neutral oxygen vacancies was 0.8 eV off."}, "notes": ["Charges from +2 to −2 were calculated, in a supercell of 96 atoms whose images lie 11.4 Å apart. There, at one mean-value k-point, away from Γ, VASP relaxed 17 defect structures with PBEsol, and then, with r²SCAN, the best at each charge that the defect held. A relaxation stops, often at its first step in the second functional, once it is predicted to gain under 4 meV more in the first or 8 meV in the second, and that gain is counted. One that runs out of steps may have up to 50 meV left. The size correction (after Kumagai and Oba) uses a static permittivity of 6.4 to 8.6 by axis.", "Where Cu has a partly filled d or f shell, its levels are less sure, since r²SCAN misplaces such a shell.", "O₂ is taken as no richer than at 1000 K and 1 bar, and all else is at 0 K.", "The remaining notes are on the crystal's structure and ground state.", "r²SCAN puts Cu's and Ag's filled d levels too high, so such a compound's gap is typically 0.8 to 1.5 eV too narrow, and can close."], "caution": "Some of these results are doubtful; see the notes after them.", "structure": {"cell": {"a": 8.394, "c": 3.824}, "sites": [["Li", "8i", 0.3518, 0, 0], ["Cu", "8h", 0.3412, 0.3412, 0], ["O", "8j", 0.1904, 0.5, 0]], "relaxed_in": "r²SCAN", "starting_structure": "a measured one from the Crystallography Open Database"}, "values": {"host_band_gap_eV": 2.29, "stable_charges": [1, 0, -1], "transition_levels": [{"charges": "+1/0", "above_valence_band_eV": 0.02, "below_conduction_band_eV": 2.28}, {"charges": "0/-1", "above_valence_band_eV": 2.28, "below_conduction_band_eV": 0.01}], "formation_energy_with_fermi_level_at_valence_band_top_eV": {"+1": 0.36, "0": 0.38, "-1": 2.66, "-2": 4.95}, "formation_energy_with_fermi_level_in_mid_gap_eV": 0.38, "growth_for_these_energies": {"favours_the_defect": "most", "chemical_potentials_from_elements_at_0_K_eV": {"Cu": 0.0, "Li": -2.29}, "in_equilibrium_with": ["elemental Cu", "solid LiCu₂O₂ from the Materials Project"]}, "opposite_growth": {"chemical_potentials_from_elements_at_0_K_eV": {"Cu": 0.0, "Li": -2.04}, "in_equilibrium_with": ["solid Li₂O from the Materials Project"], "adds_to_formation_energy_eV": 0.26}, "unpaired_electrons": {"+1": 1, "0": 0, "-1": 1}}, "ground_state": {"method": "r²SCAN", "program": "our DFT code", "energy_above_hull_meV_per_atom": 0, "magnetic_order": "none"}, "notes_on_the_results": {"notes": ["Aligned by the mean electrostatic potential, HSE06's valence-band top lies 0.66 eV below r²SCAN's, and its conduction-band bottom 0.11 eV above r²SCAN's, whose gap is 1.52 eV with the supercell's settings. Unless it is said below, a deep level stays put while those edges move, so its depth changes by that edge's shift.", "At the level (+1/0) the hole is localised on a single Cu (one with 4 O neighbours). Its energy is taken from the orbital that it empties, in the distorted cell with that orbital filled, since r²SCAN would spread it out, and moves with the valence-band top from r²SCAN to HSE06. In our tests holes that spread this far over their neighbours came out 0.2 to 0.3 eV too deep in a cell of the usual size.", "At a charge of 0, it has 2 O at 1.92 Å, where Li had 4 O at 1.94 to 2.03 Å (of which 2 O are now 2.42 Å away), and lies 0.5 Å off the site. At a charge of −1, with one unpaired electron and 55% of the atoms' spin on seven Cu, it has 8 Cu at 2.58 to 2.63 Å and 3 Li at 2.93 to 2.96 Å, where Li had 4 O at 1.94 to 2.03 Å (of which 4 O are now 3.25 to 4.53 Å away), and lies 2.9 Å off the site. At a charge of +1 the defect has the localised hole. 43% of its orbital is on one Cu, with 6% on another Cu nearby. The first Cu's 4 bonds to O, of 1.92 to 2.42 Å, shorten by between 0.01 and 0.24 Å. The Cu moves 0.23 Å relative to those neighbours.", "These further numbers aren't settled. The distortion that traps the hole costs 0.27 eV, so that its light would peak at 2.01 eV.", "At a charge of −2, where it isn't stable, the last carriers may be the band's own, which only so small a cell holds near the defect. The level (0/−1) lies inside r²SCAN's own conduction band, and would leave the gap if it moved with that edge to HSE06's. At a charge of +1 the hole is no deeper than so loose a carrier can come out too deep, so it may not be localised at all. The level (+1/0) lies so near the valence-band top that the charge +1 may not be stable. The level (0/−1) lies so near the conduction-band bottom that the charge −1 may not be stable. At a charge of −1 it has moved so far that it is really an interstitial beside a vacancy. An electron that might trap itself beside it wasn't sought. Only the nearest neighbours are listed, so longer bonds may be left out."]}, "run_times": {"this_property": ["Our DFT code, r²SCAN single point (12 atoms, 81 k-points): 9 s on 4 vCPUs (AMD EPYC).", "Our DFT code, HSE06 single point with band energies (12 atoms, 192 k-points, bands at 2 k-points): 51 s on 16 vCPUs (AMD EPYC).", "Our DFT code, r²SCAN single point with band energies (12 atoms, 192 k-points, bands at 4 k-points): 8 s on 4 vCPUs (AMD EPYC).", "Our DFT code, r²SCAN DFPT Γ-point phonons, permittivity and Born charges with their ground state (12 atoms, 160 k-points, further k-points of its own for the field's response): 24 s on 16 vCPUs (AMD EPYC).", "pydefect, finite-size charge corrections, 17 runs: 2 to 5 s each on 4 vCPUs (AMD EPYC), summing to 51 s.", "Its runs, timed or not, include those on the perfect crystal, and any on an element, but not those behind its hull of competing phases."]}}